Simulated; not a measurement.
{"formula": "Na2Si2O5", "space_group": "P2_1/c", "property": "relaxed structure and formation energy", "method": {"name": "r²SCAN", "program": "dft", "known_error": "On oxides and halides in our tests, it missed measured formation enthalpies by 0.07 eV per atom and volumes by 1% on average. Its competing phases and elements may have used any of our builds. Put on one zero, their energies agreed within 0.13 meV per atom in nine of ten, but about one magnetic run in fifty ended in another state."}, "notes": ["A learned potential took the relaxation's first steps, and DFT finished it. No distortion of lower symmetry was looked for, except any that an order of spins or orbitals brings, so the crystal may be unstable against one.", "The hull is built from a list of measured and predicted phases of these elements, in the same method. Most of those were relaxed by a learned potential and then loosely by DFT, which in a few left the potential's cell as it was.", "A label such as Na1 counts that element's sites, in the structure's order.", "The formation energy is relative to bcc Na, diamond Si and O₂ molecules.", "A real form can lie above another if it is made at high pressure or temperature. DFT can also misrank two forms, as r²SCAN puts rutile above anatase, and hcp Co above bcc.", "The gap in r²SCAN is typically 20 to 30% too narrow, by our tests."], "values": {"formation_energy_eV_per_atom": -2.722, "energy_above_hull_meV_per_atom": 6, "cohesive_energy_eV_per_atom": 5.58, "band_gap_eV": 5.21, "gap_is_direct": false, "least_direct_gap_eV": 5.29, "density_g_per_cm3": 2.49, "volume_Å3_per_atom": 13.49, "magnetic_order": "none", "dimensions_of_bonding": 3, "is_polar": false, "nearest_neighbours_Å": {"Si–O": 1.58, "Na–O": 2.32}, "neighbours": {"Na1": "5 O at 2.32 to 2.57 Å [distorted NaO₅ trigonal bipyramid]", "Na2": "6 O (5 at 2.32 to 2.54 and 1 at 2.95 Å)", "Si1 and Si2": "4 O at 1.58 to 1.65 Å [SiO₄ tetrahedron, angles 105 to 116°]", "O1 and O4": "1 Si at 1.58 to 1.59 Å and 4 Na at 2.32 to 2.57 Å", "O2 and O3": "2 Si at 1.64 to 1.65 Å (134° apart) and 1 Na at 2.40 to 2.47 Å", "O5": "2 Si at 1.63 Å (151° apart) and 1 Na at 2.95 Å"}, "shortest_distances_of_other_pairs_Å": {"Na–Si": 2.99, "Si–Si": 3.03, "Na–Na": 3.12}, "lowest_mixture_of_other_formulas": [{"formula": "Na6Si8O19", "space_group": "P2_1/c", "share_of_atoms": 0.733, "formation_energy_eV_per_atom": -2.775, "structure_is_from": "the Materials Project"}, {"formula": "Na2SiO3", "space_group": "Cmc2_1", "share_of_atoms": 0.267, "formation_energy_eV_per_atom": -2.555, "structure_is_from": "the Materials Project"}], "energy_above_that_mixture_meV_per_atom": -5}, "measured": ["Measured at an unlisted temperature: a = 4.843 Å, b = 12.083 Å, c = 9.663 Å and β = 119.71° (Kahlenberg et al., Journal of Solid State Chemistry 146, 380, 1999; COD 1521356). The relaxed volume is 1.1% smaller. In the measured cell, the relaxed fractional coordinates put every atom within 0.05 Å of its measured place.", "Measured: density 2.6 g/cm³ (monoclinic).", "Measured: density 2.57 g/cm³ (low-temperature form).", "Measured: density 2.48 g/cm³ (natrosilite (β), measured specific gravity).", "Measured: formation enthalpy -2473.6 kJ/mol (monoclinic, 298 K).", "Measured: formation enthalpy -589.8 kcal/mol (β, 298 K, form stable up to 951 K).", "Measured: volume 13.64 Å³/atom (diffraction).", "Measured: volume 12.80 Å³/atom (diffraction)."], "structure": {"cell": {"a": 4.825, "b": 11.996, "c": 9.633, "beta": 119.45}, "sites": [["Na", "4e", 0.1114, 0.0039, 0.37], ["Na", "4e", 0.3884, 0.5366, 0.6198], ["Si", "4e", 0.1395, 0.1965, 0.9488], ["Si", "4e", 0.4834, 0.679, 0.1764], ["O", "4e", 0.1364, 0.0739, 0.886], ["O", "4e", 0.2127, 0.727, 0.5734], ["O", "4e", 0.2211, 0.2035, 0.3586], ["O", "4e", 0.3748, 0.5531, 0.1345], ["O", "4e", 0.3945, 0.2088, 0.1377]], "relaxed_in": "r²SCAN", "before_relaxation": {"source": "a measured one from the Crystallography Open Database", "space_group": "P2_1/c", "cell": {"a": 4.843, "b": 12.083, "c": 9.663, "beta": 119.71}, "sites": [["Na", "4e", 0.1132, 0.0025, 0.3697], ["Na", "4e", 0.3847, 0.5381, 0.6196], ["Si", "4e", 0.1486, 0.1974, 0.9492], ["Si", "4e", 0.4757, 0.6793, 0.1764], ["O", "4e", 0.1368, 0.0762, 0.8871], ["O", "4e", 0.2093, 0.7286, 0.5747], ["O", "4e", 0.2279, 0.2034, 0.3617], ["O", "4e", 0.3771, 0.5546, 0.1356], ["O", "4e", 0.3905, 0.2088, 0.1396]]}}, "notes_on_the_results": {"notes": ["Through its 5 O, Na1 shares edges with 4 Na and 1 Si, and corners with 4 Na (Na–O–Na 122 to 152°) and 4 Si. Through its 6 O, Na2 shares edges with 4 Na and 3 Si, and corners with 4 Na (Na–O–Na 122 to 159°) and 2 Si. Through its 4 O, each Si shares edges with 2 Na, and corners with 3 Na and 3 Si (Si–O–Si 134 to 151°).", "The crystal lies 6 meV per atom above another structure of this formula, a measured one (COD 9011085) in space group P2_1/c too but with its atoms arranged differently. That structure has a formation energy of −2.728 eV per atom and 13.0 Å³ per atom, and is listed with 36 atoms in its primitive cell. On its own mesh of k-points, that structure's gap is 5.3 eV in r²SCAN.", "No moments survive from a start with parallel spins.", "The band gap is indirect, from a point near k = (0.4, 0, −0.57) to Γ. The least direct gap lies at Γ. Here k is in the reciprocal axes of the conventional cell."]}, "run_times": {"relaxation_and_ground_state": ["The learned potential PET-MAD, first guess at the structure, which DFT may not use (36 atoms): 13 s on 4 vCPUs (AMD EPYC).", "r²SCAN single point, 2 runs (36 atoms): 13 s (24 k-points, spin-polarised) and 15 s (96 k-points) on 16 vCPUs (AMD EPYC).", "r²SCAN relaxation (36 atoms, 24 k-points, 5 steps): 13 s on 16 vCPUs (AMD EPYC).", "r²SCAN single point with band energies, 2 runs (36 atoms, 24 k-points): 11 s (bands at 21 k-points) and 22 s (bands at 73 k-points) on 16 vCPUs (AMD EPYC).", "Together these used 21 vCPU-minutes."]}}